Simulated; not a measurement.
{"formula": "AcScNpO6", "space_group": "P-31c", "property": "refractive index and optical absorption", "method": {"name": "r²SCAN by independent particles, moved to HSE06's gap, without excitons, local fields, phonons or spin–orbit coupling", "program": "dft", "known_error": "We have no test on magnets, and in our tests on 54 other crystals with direct gaps over 1.2 eV, it missed the refractive index measured below the gap by 3% on average."}, "notes": ["In a magnet one shift for all transitions is crude, and those within an ion's own shell, which colour many such crystals, are missing. With Np, spin–orbit coupling could lower the edge by anything from almost nothing to about 1.2 eV, and no value from this spectrum is corrected for that. If p, d or f levels of Np form a band edge, spin–orbit coupling mixes them, which can brighten a weak or forbidden transition, though not one that parity forbids, and can shrink the spread between polarisations. r²SCAN misplaces the f levels of Np, so the transitions from or to them are unreliable.", "Spin–orbit coupling, which is left out, splits a partly filled f shell, and may change the gap and this spectrum markedly.", "The onsets share the error of HSE06's gap. We have no test on such magnets, and in our tests on four magnetic dioxides of actinides HSE06 missed the measured gap by 0.3 eV on average.", "The remaining notes are on the crystal's structure and ground state.", "A partly filled 5f shell has several states in r²SCAN, and a calculation can end in one that is up to 0.1 eV per atom above the lowest, with another gap and another ranking of the magnetic orders.", "The ground state's moments on neptunium are the spins alone, without the orbital moments that spin–orbit coupling brings. The real moments on neptunium, and their order, may be quite different, or they may vanish.", "r²SCAN puts the filled 5f levels of neptunium too high and the empty ones too low, so the real gap may be much wider than r²SCAN's, as it was by 1.5 to 2 eV in our tests of three dioxides.", "With spin–orbit coupling a gap in r²SCAN is usually too narrow, so it needn't be nearer the real one than the gap without.", "r²SCAN can choose the wrong magnetic order, or give one to a crystal that really has none."], "caution": "The crystal's structure or ground state is in some doubt; see the notes after the results.", "structure": {"cell": {"a": 5.567, "c": 10.528}, "sites": [["Sc", "2c", "1/3", "2/3", 0.25], ["Ac", "2b", 0, 0, 0], ["Np", "2d", "2/3", "1/3", 0.25], ["O", "12i", 0.0067, 0.3705, 0.6446]], "relaxed_in": "r²SCAN", "starting_structure": "a calculated one from the Alexandria database"}, "values": {"refractive_index_at_long_wavelengths": 2.0, "electronic_permittivity": 3.99, "refractive_index_at_589_nm": 2.04, "refractive_index_at_589_nm_by_polarisation": {"across c": 2.08, "along c": 1.96}, "birefringence_at_long_wavelengths": 0.107, "birefringence_at_589_nm": 0.118, "abbe_number": 30, "onset_of_direct_absorption_at_1_per_μm_eV": 3.92, "onset_above_band_gap_eV": 0.06, "onset_of_direct_absorption_at_10_per_μm_eV": 4.87, "direct_absorption_at_589_nm_per_μm": 0, "efficiency_of_an_ideal_solar_cell_0.5_μm_thick_by_direct_absorption_percent": 0.1}, "ground_state": {"method": "r²SCAN", "program": "dft", "energy_above_hull_meV_per_atom": 0, "magnetic_order": "ferromagnetic", "kind_of_order_is_decided_in_this_method": false}, "notes_on_the_results": {"notes": ["Every transition is moved up by 1.74 eV, which makes the least direct gap 3.90 eV, as in HSE06. The band gap in HSE06 is 3.86 eV, and without phonons nothing is absorbed between the two.", "The transition across r²SCAN's least direct gap, at Γ, is weak: its Kane energy 2|p|²/m is 0.03 eV, as a mean over polarisations (0.00 across c and 0.09 along c). That is summed over the 3 transitions within about 0.03 eV of the lowest. The first transition at that point whose mean Kane energy is 1 eV or more lies 1.69 eV higher.", "Some polarisation reaches 1 per μm at 3.90 eV, and at 3.99 eV all of them do, a spread of 0.09 eV. By axis, it is first reached at 3.99 eV across c and 3.90 eV along c.", "Up to 11 eV, the mean ε₂, smoothed by 0.1 eV, has peaks of 3.2 at 5.6 eV, 4.8 at 8.2 eV and 3.4 at 9.4 eV.", "The remaining notes are on the crystal's structure and ground state.", "The magnetic order is undecided, since the lowest states are too close to rank with confidence.", "The gap depends on the order: in r²SCAN and on the same k-points, another state, with opposed spins and no net moment, has a gap that is 0.05 eV wider."]}, "run_times": {"this_property": ["HSE06 single point with band energies, 2 runs (18 atoms, 32 k-points, bands at 1 k-point, spin-polarised): 85 s to 1.9 min each on 32 vCPUs.", "PBEsol+U single point, 2 runs (18 atoms, 12 k-points, spin-polarised): 25 s each on 4 vCPUs (Intel Xeon).", "PBEsol+U search for the lowest filling of the orbitals (18 atoms, 12 k-points, spin-polarised, light settings): 2.5 min on 4 vCPUs (Intel Xeon).", "r²SCAN single point with independent-particle optics, 2 runs (18 atoms, 196 k-points, spin-polarised): 47 s (1 k-point for the optics, 85 empty bands) and 18 min (117 empty bands, k·p interpolation between the k-points) on 16 vCPUs (Intel Xeon).", "Together these used 7.0 vCPU-hours."]}}